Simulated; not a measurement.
{"property": "adsorption energy", "adsorbate": "Si2Cl6", "adsorbate_name": "hexachlorodisilane", "adsorbate_formula": "Cl6Si2", "surface": "a free monolayer of WSe₂", "series": ["Adsorption of Si2Cl6 on layered materials, changing the material"], "definition": "The energy of the slab with one adsorbate, less those of the relaxed clean slab and the free adsorbate, so that a negative one means binding. It has no zero-point, thermal or spin–orbit term.", "method": "Plane-wave PAW DFT, with a dipole correction and Gaussian smearing of 0.01 eV, extrapolated to none. r²SCAN+rVV10 relaxed the slabs at a cutoff of 570 eV with a shifted 2×2 mesh. rev-vdW-DF2, RPBE-D3, HSE06-D3 and ωB97M-V are self-consistent single points on those structures, at 510 eV (570 for ωB97M-V). D3 is the dftd3 library's, with zero damping for RPBE and Becke–Johnson damping for HSE06. The free adsorbate is in a box, at Γ. The DFT code's cutoffs are the middle of a smooth edge, and its single points have its search for lower electronic states. The slab's runs have no spin, and that with the adsorbate was tested for a magnetic state.", "slab": "The sheet has the bulk crystal's lattice, and one atom is held so that it can't drift. Its cell has 32 Se and 16 W, and one adsorbate on one side, which is 0.66 per nm².", "search": "The learned potential PET-MAD with D3 and another learned potential proposed poses from 240 starts and 48 further moves. DFT took a few steps in 10 trials, and went on to relax 4. The search was for the whole molecule, and didn't look for its reactions, whose products may lie much lower. Starts were put in contact, so a barrier may lie between the gas and a structure here.", "known_errors": "Against 9 measured energies of hydrocarbons, N₂ and CO on graphite or graphene, r²SCAN+rVV10 passed our check. It missed them by 0.01 eV on average (3% of their mean), and changes between like cases by 0.02 eV (7%). The other methods' errors in the energies were 6% in rev-vdW-DF2 and 6% in RPBE-D3. None of those adsorbates had Cl or Si, so this case counts as unchecked. In 76 adsorptions of molecules on silicon and, less often, its oxide and nitride, mostly weak ones, the mean differences from our values corrected to CCSD(T) were 8% (0.05 eV) for r²SCAN+rVV10, 10% for rev-vdW-DF2, 12% for ωB97M-V, 15% for RPBE-D3 and 17% for HSE06-D3. In 70 random cases, two searches that were at least as thorough as this one differed by over 0.05 eV in five (by up to 1.2 eV, or about 50%), and in a sixth only one of them found a minimum with the molecule whole. So a lower structure is missed in a few per cent or more. In 25 cases, 1.3 to 2 times the area moved the energy by 0.02 eV on average (1%), and 0.19 at most. In 27 cases on nine crystalline faces, a slab half as thick again moved it by 0.01 eV on average (1%) and 0.08 at most, but on rutile TiO₂(110) the thickness moved it by up to 0.3 eV (12%).", "adsorption_energy_eV": {"r²SCAN+rVV10": -0.47, "rev-vdW-DF2": -0.44, "RPBE-D3": -0.57, "HSE06-D3": -0.88, "ωB97M-V": -0.61}, "agreement": "The 5 functionals agree on the sign. They span 0.44 eV, or 94% of r²SCAN+rVV10's value.", "in_r²SCAN+rVV10": {"geometry": {"about": "A bond here is a distance within 0.4 Å of the sum of two covalent radii, or 0.3 Å with H.", "binding": "No atom of it is within bonding distance of the surface, and it has no ordinary hydrogen bond.", "pair_that_comes_nearest_to_a_bond_ang": {"adsorbate Cl to surface Se": 3.81}, "height_of_its_lowest_Cl_over_the_outermost_Se_ang": 3.31, "its_most_changed_bonds_free_and_adsorbed_ang": {"Si–Si": [[2.327, 2.359]], "Si–Cl": [[2.033, 2.035], [2.034, 2.036], [2.034, 2.036], [2.034, 2.035]]}, "largest_move_in_the_slab_but_for_H_ang": {"Se": 0.01}, "shortest_distance_to_its_periodic_images_ang": 8.34}, "parts_of_the_energy_eV": {"straining_the_slab": 0.0, "straining_the_adsorbate": 0.07, "joining_the_two_in_those_shapes": -0.54}, "rVV10's_term_within_the_whole_eV": -0.44, "bader_charges_e": {"net_on_the_adsorbate's_atoms": -0.02}, "dipole_of_the_free_adsorbate_debye": 0.0, "shift_of_the_vacuum_level_on_adsorption_eV": -0.06, "structure": {"about": "In Å, from the slab's nearest atom, with z along the outward normal.", "cell_ang": [[13.2, 0.0, 0.0], [-6.6, 11.431, 0.0], [0.0, 0.0, 24.0]], "adsorbate": ["Si 0.21 -3.67 4.26", "Cl -1.62 -6.64 3.33", "Si -1.84 -4.85 4.28", "Cl -2.41 -5.18 6.20", "Cl -3.27 -3.76 3.33", "Cl -0.01 -1.89 3.31", "Cl 0.80 -3.32 6.18", "Cl 1.64 -4.77 3.32"], "nearest_atoms_of_the_slab": ["Se 0.00 0.00 0.00", "Se -1.65 -2.86 0.00", "Se 0.00 -5.71 0.00", "Se 3.30 -5.71 0.00", "Se 1.65 -2.86 0.00", "Se -4.95 -2.86 0.00", "Se -3.30 -5.71 0.00", "Se -1.65 -8.57 0.00", "W 0.00 -1.90 -1.67", "W 1.65 -4.76 -1.67"]}}, "orbital_levels_from_the_vacuum_eV": {"about": "A thin slab's edges differ from a thick crystal's, and may be those of either face. An empty level within 1.2 eV of the vacuum is left out.", "r²SCAN+rVV10": {"clean_slab_over_the_whole_zone": {"highest_filled": -5.35, "lowest_empty": -3.65}, "free_adsorbate": {"highest_filled": -7.79, "lowest_empty": -1.72}, "clean_slab_on_the_mesh": {"highest_filled": -5.4, "lowest_empty": -3.58}, "with_the_adsorbate_on_the_mesh": {"highest_filled": -5.34, "lowest_empty": -3.52, "shares_of_those_on_the_adsorbate": [0.0, 0.0]}}, "HSE06": {"clean_slab_over_the_whole_zone": {"highest_filled": -5.48, "lowest_empty": -3.44}, "free_adsorbate": {"highest_filled": -8.34, "lowest_empty": -1.53}, "clean_slab_on_the_mesh": {"highest_filled": -5.54, "lowest_empty": -3.36}, "with_the_adsorbate_on_the_mesh": {"highest_filled": -5.5, "lowest_empty": -3.32, "shares_of_those_on_the_adsorbate": [0.0, 0.0]}}}, "runs_below": "They are those on the slab with its adsorbate, and any that ran out of memory. The references' had like inputs, and are left out with their warnings. The first steps were stopped after six on purpose, which the DFT code can call a failure.", "run_times": ["relaxations with a learned potential, and not DFT (56 atoms): 34 s on one shared H100.", "search for poses with the learned potential PET-MAD-S 1.6.0 and D3 (56 atoms): 352 s on 16 vCPUs (AMD EPYC).", "r²SCAN+rVV10 first steps from several poses in the DFT code, 3 runs (56 atoms): 440 to 2,691 s each on 8 vCPUs (AMD EPYC, Intel Xeon).", "r²SCAN+rVV10 relaxation, 4 runs (56 atoms): 99 to 536 s each on 8 vCPUs (AMD EPYC, Intel Xeon).", "r²SCAN+rVV10 single point, 2 runs (56 atoms): 551 to 1,000 s each on 16 vCPUs (AMD EPYC, Intel Xeon).", "rev-vdW-DF2 and RPBE single points (56 atoms): 200 s on 8 vCPUs (Intel Xeon).", "run in the DFT code that needed more memory, 2 runs: 562 to 1,300 s each on 8 vCPUs (AMD EPYC, Intel Xeon).", "HSE06 single point (56 atoms): 1,710 s on 16 vCPUs (Intel Xeon).", "ωB97M-V single point (56 atoms): 2,913 s on 16 vCPUs (AMD EPYC)."]}